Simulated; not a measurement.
{"formula": "NaCdPO4", "space_group": "Pnma", "property": "elastic stiffness", "method": {"name": "r²SCAN, from the stresses under strains of about 1% with the atoms relaxed, at 0 K", "program": "dft", "known_error": "In our tests of r²SCAN on semiconductors and insulators without moments, the bulk modulus was typically 6% from the measured one (167 crystals), and the shear modulus 4%, mostly too high (57)."}, "notes": ["The constants are the independent ones, in Voigt's notation, with x along a and y in the plane of a and b.", "The first three moduli are a polycrystal's, as Hill's means of Reuss's and Voigt's bounds, and they give the sound speeds and the Debye temperature. The hydrostatic bulk modulus is a single crystal's, in the limit of zero pressure. The minimum conductivity is Cahill's estimate of what vibrations alone would carry in the same solid fully disordered, at high temperature, and isn't the crystal's.", "An elastically stable crystal can still have unstable vibrations.", "The remaining notes are on the crystal's structure and ground state.", "The gap in r²SCAN is typically 20 to 30% too narrow, by our tests."], "values": {"bulk_modulus_GPa": 87.6, "shear_modulus_GPa": 37.5, "young_modulus_GPa": 98.5, "poisson_ratio": 0.31, "elastically_stable": true, "elastic_constants_GPa": {"C11": 118, "C12": 71.5, "C13": 63.0, "C22": 145, "C23": 58.6, "C33": 141, "C44": 37.0, "C55": 46.9, "C66": 36.6}, "density_g_per_cm3": 4.29, "hydrostatic_bulk_modulus_GPa": 87.3, "bulk_modulus_bounds_GPa": [87.3, 87.8], "shear_modulus_bounds_GPa": [36.9, 38.1], "universal_anisotropy_index": 0.18, "bulk_over_shear_modulus": 2.33, "young_moduli_along_x_y_z_GPa": [72.6, 97.5, 103], "linear_compressibilities_along_x_y_z_per_TPa": [4.59, 3.13, 3.74], "longitudinal_sound_speed_km_per_s": 5.66, "transverse_sound_speed_km_per_s": 2.96, "mean_sound_speed_km_per_s": 3.31, "debye_temperature_K": 422, "minimum_lattice_thermal_conductivity_W_per_m_K": 1.2}, "structure": {"cell": {"a": 10.859, "b": 6.512, "c": 5.042}, "sites": [["Na", "4a", 0, 0, 0], ["Cd", "4c", 0.2149, 0.25, 0.4824], ["P", "4c", 0.3975, 0.25, 0.9302], ["O", "4c", 0.0306, 0.25, 0.677], ["O", "4c", 0.3946, 0.25, 0.2339], ["O", "8d", 0.1698, 0.5615, 0.3064]], "relaxed_in": "r²SCAN", "starting_structure": "a measured one from the Crystallography Open Database"}, "ground_state": {"method": "r²SCAN", "program": "dft", "energy_above_hull_meV_per_atom": 0, "magnetic_order": "none"}, "notes_on_the_results": {"notes": ["The remaining notes are on the crystal's structure and ground state.", "The crystal's relaxation began in space group Pna2_1 with 28 atoms in the primitive cell, and ended within 0.03 Å of the higher symmetry of space group Pnma."]}, "run_times": {"this_property": ["r²SCAN relaxation in a fixed cell for the elastic constants, 7 runs (28 atoms, 48 k-points): from 14 s (1 step) to 34 s (6 steps) on 16 vCPUs, summing to 3.4 min."]}}